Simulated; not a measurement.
{"step": "PCH3* → CH3* + P*", "face": "θ-CuAl₂(001)", "about": "Part of a network of reactions for the thermal atomic layer deposition of CuAl2 on itself. The slab was cut from the crystal at rev-vdW-DF2's lattice (a = 6.044, c = 4.870 Å), and is 7.1 Å thick, with its lowest 55% of atoms held and Al outermost. In rev-vdW-DF2 it had the lowest surface energy of 29 endings of 9 low-index faces that aren't polar, each in its smallest cell, at chemical potentials midway between those of the film's equilibria with its two neighbouring solids. In rev-vdW-DF2's tests of this slab with Cl, CO and an adatom, a finer k-mesh than the energies' moved an energy of adsorption by up to 0.07 eV (5.8%), a wider cell (where the site was the same) by 0.02 eV (1.8%), and more held layers by 0.10 eV (8.0%), where the percentages are of those energies' mean size. The film is taken to be this form of the crystal, though it may grow in another, or be amorphous.", "method": "Plane-wave PAW DFT in our DFT code. rev-vdW-DF2 made the structures and vibrations, from starts that learned potentials proposed, and r²SCAN+rVV10, optB88-vdW and RPBE are single points on those structures. optB88-vdW is close kin to rev-vdW-DF2, so their agreement shows little, and RPBE has no dispersion, so it binds large fragments too weakly. A star marks what is adsorbed. Each fragment is alone in its cell on a clean face, where a film that grows is crowded and rough. Energies are electronic, with no zero-point energy unless they say so. The slab is Al64Cu24, with its lowest 48 atoms held, in a cell of 1.46 nm² by 25 Å, with a dipole correction. Its k-mesh is 3×3 for structures and 3×3 for energies, which are extrapolated from a Gaussian smearing of 0.2 eV. Each energy had a search for lower electronic states. rev-vdW-DF2's also tested for a magnet, and the other methods have spin only where it found one. Wavenumbers are with the slab held still, so by the reduced mass the stretch of a bond to one of its atoms is too low, by up to about half where that atom is much the lighter. Reactants and products are each at their lowest found, and apart, from runs that aren't among those timed here. Atoms count as bonded within 1.22 times the sum of their covalent radii plus 0.1 Å, and hollows of different stacking aren't told apart.", "search": "The learned potential PET-MAD began 18 scans and 40 guesses with the bonds half made, and refined the lowest, which it also tried at 24 other places. Another learned potential climbed from 32 copies of the lowest tops. DFT tried 4 of the lowest paths, and a lower one may exist. Moves between sites and conformers are taken to be faster than the step. One calculator jumped between all these structures, which is the likely cause of any warning on its trajectory's energy.", "known_errors": ["Against 15 barriers of small molecules on Ru, Rh, Ir and NiAl, derived from measurements (three are those of functionals that match molecular beams, one of them RPBE), the mean absolute error was 0.41 eV (46% of the mean size) in rev-vdW-DF2, 0.50 (55%) in r²SCAN+rVV10, 0.35 (39%) in optB88-vdW and 0.16 (18%) in RPBE. On average rev-vdW-DF2 put the 7 from the gas 0.56 eV (77%) too low, the 5 splittings on the surface 0.29 eV (31%) too low and the 3 recombinations 0.28 eV (22%) too high. In rev-vdW-DF2, 29 differences between them of over 0.2 eV (0.87 on average) were 58% off, and 86% had the right sign. So rev-vdW-DF2 missed our pass mark (0.2 eV and 25%, with differences under 50% off and 85% right in sign). RPBE met it. Trends between faces are barely tested. No measured case had a halogen, a precursor or a large ligand, or was on Mo or a silicide.", "A random 162 steps were searched again on PET-MAD alone, about three times as hard and from another seed. In rev-vdW-DF2 its top was over 0.1 eV lower (about 14% of a typical barrier) in 24, and that much higher in 11. Only 10 of the lower ones were converged saddles that lead to the products, and those were at most 0.5 eV lower.", "As a test of the program alone, VASP made r²SCAN+rVV10 single points on the same structures for 1099 steps of smaller fragments without spin. Its barriers differed from our DFT code's by a mean 0.004 eV (0.6% of their mean size), and by at most 0.03."], "outcome": "The top is a saddle that was converged on DFT's forces, with a negative curvature along its mode. DFT relaxations from its two sides gave the structures before and after it. Those could stop at 0.05 eV/Å, so either may be a shelf and no true minimum.", "top_above_the_reactants_eV": {"rev-vdW-DF2": 1.14, "r²SCAN+rVV10": 1.25, "optB88-vdW": 1.15, "RPBE": 1.26, "range": "0.12 eV, 10% of their mean size (0.11 eV without RPBE)"}, "reaction_energy_eV": {"rev-vdW-DF2": -0.45, "r²SCAN+rVV10": -0.37, "optB88-vdW": -0.54, "RPBE": -0.48, "range": "0.17 eV, 37% of their mean size (0.17 eV without RPBE)", "signs": "agree"}, "rates": {"about": "By transition-state theory, at kT/h over the highest in free energy of the top and the two sides, with no tunnelling, diffusion or count of equivalent paths. Where two fragments meet, a constant is per site, and is to be multiplied by both coverages. The adsorbate's atoms vibrate harmonically on a rigid slab, with imaginary modes and those under 50 cm⁻¹ raised to that, which understates the entropy of what is loosely bound.", "°C": [200, 300, 400], "forward": {"rev-vdW-DF2_zero_point_change_to_the_top_eV": -0.08, "rev-vdW-DF2_prefactor_over_the_top_at_300_°C_per_s": "5.3e+12", "log10_rate_constant_per_s": {"rev-vdW-DF2": [1.4, 3.4, 4.9], "r²SCAN+rVV10": [0.2, 2.5, 4.0], "optB88-vdW": [1.3, 3.4, 4.8], "RPBE": [0.1, 2.4, 3.9], "range": [1.3, 1.0, 1.0], "range_without_RPBE": [1.2, 0.9, 0.9]}}, "backward": {"rev-vdW-DF2_zero_point_change_to_the_top_eV": -0.03, "rev-vdW-DF2_prefactor_over_the_top_at_300_°C_per_s": "2.7e+12", "log10_rate_constant_per_s": {"rev-vdW-DF2": [-4.2, -1.3, 0.8], "r²SCAN+rVV10": [-4.6, -1.6, 0.5], "optB88-vdW": [-5.2, -2.1, 0.1], "RPBE": [-5.8, -2.6, -0.3], "range": [1.6, 1.3, 1.1], "range_without_RPBE": [1.0, 0.8, 0.7]}}}, "in_rev-vdW-DF2": {"apart": {"PCH3*": "P to 3 Al", "CH3*": "C to 1 Al", "P*": "P to 3 Al"}, "along_the_path": {"before": {"eV_against_the_top_on_the_structures_mesh": -1.14, "parting_C1–P5_Å": 1.86, "bonded": "P to 3 Al"}, "top": {"eV_against_the_top_on_the_structures_mesh": 0.0, "parting_C1–P5_Å": 2.39, "bonded": "C to 1 Al; P to 3 Al"}, "after": {"eV_against_the_top_on_the_structures_mesh": -0.95, "parting_C1–P5_Å": 3.37, "bonded": "C to 1 Al; P to 3 Al"}}, "at_the_top": {"bonds_to_the_slab_Å": {"C1–Al(s)": [2.21], "P5–Al(s)": [2.32, 2.4, 2.46]}, "own_bonds_Å": {"C1–H2": 1.09, "C1–H3": 1.11, "C1–H4": 1.09}, "bader_charge_e": -1.85, "bader_charges_e": {"C1": -0.53, "H2": 0.03, "H3": 0.01, "H4": 0.03, "P5": -1.39}, "work_function_eV": {"clean": 4.06, "with_it": 4.09}, "largest_move_of_a_slab_atom_Å": 0.33, "wavenumbers_cm-1": "382i 86 112 153 248 275 293 540 673 1113 1341 1382 2775 3006 3077", "structure_Å": "C1 0.00 0.00 2.43; H2 0.19 -0.95 2.94; H3 0.98 0.42 2.10; H4 -0.45 0.73 3.11; P5 -2.17 -0.67 1.70; Al(s) -0.31 0.01 0.25; Al(s) -3.21 0.89 0.20; Al(s) -2.26 -2.16 -0.08"}}, "run_times": ["a search for a fragment's poses with the learned potential PET-MAD (93 atoms): 243 s on 16 vCPUs (AMD EPYC).", "a search for a step's saddles with the learned potential PET-MAD (93 atoms): 688 s on 16 vCPUs (AMD EPYC).", "rev-vdW-DF2 search for a saddle and its ends in our DFT code, with the learned potential PET-MAD choosing the steps, 2 runs (93 atoms): 1,039 to 1,617 s each on 16 vCPUs (AMD EPYC, Intel Xeon).", "rev-vdW-DF2 relaxation of a slab in our DFT code (88 atoms): 45 s on 16 vCPUs (AMD EPYC).", "rev-vdW-DF2 single point on a slab in our DFT code, with a search for lower electronic states, 3 runs (88 to 93 atoms): 29 to 389 s each on 16 vCPUs (AMD EPYC).", "r²SCAN+rVV10 single point on a slab in our DFT code, with a search for lower electronic states, 2 runs (88 to 93 atoms): 112 to 218 s each on 16 vCPUs (AMD EPYC).", "optB88-vdW single point on a slab in our DFT code, with a search for lower electronic states, 2 runs (88 to 93 atoms): 32 to 71 s each on 16 vCPUs (AMD EPYC).", "RPBE single point on a slab in our DFT code, with a search for lower electronic states, 2 runs (88 to 93 atoms): 34 to 59 s each on 16 vCPUs (AMD EPYC).", "searches for saddles and their ends with a learned potential, and not DFT (93 atoms): 24 s on one shared H100.", "rev-vdW-DF2 force constants of an adsorbate by finite differences in our DFT code (93 atoms): 1,297 s on 16 vCPUs (AMD EPYC)."]}